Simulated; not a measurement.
{"formula": "HgCrCl3", "space_group": "R-3", "property": "Bader charges", "method": {"name": "r²SCAN+U+rVV10 (U = 1 eV on Cr), with Bader's analysis of the density", "program": "our DFT code", "known_error": "In our tests on over 100 crystals, our DFT code's and VASP's mean charges of an element differed by 0.01 e in the median, and by about 0.3 e at most, in perchlorates, where our DFT code's match a calculation with all the electrons."}, "notes": ["A Bader charge is not an oxidation state: in a salt it's usually smaller, and in an alloy it also counts how the atoms share the space.", "Our own script averages the atoms' charges, and gives any maximum of the density on a bond between two like atoms of a non-metal or metalloid to those atoms.", "Electrons between the atoms, as in an electride, count as an atom's unless the density has a maximum there.", "The values leave out spin–orbit coupling.", "The remaining notes are on the crystal's structure and ground state.", "r²SCAN+U+rVV10 can choose the wrong magnetic order, or give one to a crystal that really has none."], "caution": "The crystal's structure or ground state is in some doubt; see the notes after the results.", "structure": {"cell": {"a": 5.936, "c": 26.228}, "sites": [["Hg", "6c", 0, 0, 0.1641], ["Cr", "6c", 0, 0, 0.3331], ["Cl", "18f", 0.001, 0.3523, 0.0514]], "relaxed_in": "r²SCAN+U+rVV10 (U = 1 eV on Cr)", "starting_structure": "a calculated one from the Alexandria database"}, "values": {"mean_charges_e": {"Hg": 0.06, "Cr": 1.64, "Cl": -0.57}, "mean_basin_volumes_Å3": {"Hg": 39.8, "Cr": 9.0, "Cl": 26.3}}, "ground_state": {"method": "r²SCAN+U+rVV10", "program": "our DFT code", "energy_above_hull_meV_per_atom": 78, "magnetic_order": "ferromagnetic", "kind_of_order_is_decided_in_this_method": false}, "notes_on_the_results": {"notes": ["The basins leave out 4% of the cell, where the density is under 0.001 electrons per bohr³.", "The remaining notes are on the crystal's structure and ground state.", "The magnetic order is undecided, since the lowest states are too close to rank with confidence.", "The crystal comes out as a metal with its U, which suits insulators: a U favours moments, and an order of charges or orbitals that would open a gap can be missed."]}, "run_times": {"this_property": ["Our DFT code, r²SCAN+U+rVV10 single point with Bader charges (10 atoms, 392 k-points, spin-polarised): 44 s on 16 vCPUs (Intel Xeon)."]}}